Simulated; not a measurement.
{"formula": "Ba2HfSe2S2", "space_group": "I4/mmm", "property": "self-trapping of a carrier as a small polaron", "of": {"carrier": "hole"}, "method": {"name": "r²SCAN+rVV10 supercell at one k-point, searched from several distortions in PBEsol, with the carrier's self-interaction avoided by taking its energy from an orbital of the distorted, neutral cell and its forces from a run with a twentieth of it, and corrected for the cell's size", "program": "VASP 6.6.1, with our DFT code for the permittivities, and pydefect 0.10.1 for the correction", "known_error": "In 34 cases in oxides and halides, of which only three were free holes, it agreed with measurement on whether a carrier traps itself."}, "notes": ["Spin–orbit coupling is left out, which on Se could change the trapping energy by a tenth of an eV or more.", "The remaining notes are on the crystal's structure and ground state.", "With spin–orbit coupling a gap in r²SCAN+rVV10 is usually too narrow, so it needn't be nearer the real one than the gap without."], "caution": "Some of these results are doubtful; see the notes after them.", "structure": {"cell": {"a": 4.939, "c": 16.352}, "sites": [["Ba", "4e", 0, 0, 0.3611], ["Hf", "2a", 0, 0, 0], ["Se", "4e", 0, 0, 0.1644], ["S", "4c", 0, 0.5, 0]], "relaxed_in": "r²SCAN+rVV10", "starting_structure": "a calculated one from the Alexandria database"}, "values": {"trapping_energy_eV": null}, "ground_state": {"method": "r²SCAN+rVV10", "program": "our DFT code", "energy_above_hull_meV_per_atom": 0, "magnetic_order": "none"}, "notes_on_the_results": {"notes": ["The supercell has 56 atoms, and its images lie 9.9 Å apart. In that cell, at one mean-value k-point, away from Γ, VASP relaxed three starting distortions with PBEsol, and then with r²SCAN+rVV10 the lowest that stayed localised and the likeliest that didn't. In r²SCAN+rVV10, at that k-point, the undistorted cell's highest filled orbital is 76% on Se and 21% on S, counting only what lies within spheres about the atoms. The hole's level is the energy of the highest filled orbital of the distorted, neutral cell.", "The numbers below aren't settled, and the hole may not be trapped at all, since it is spread over many atoms, and bound only by the correction for the cell's size.", "A localised hole gains only 0.02 eV over a free one at the valence-band top, which is too little to tell whether it traps itself. Its level lies 0.42 eV above that edge, and the distortion costs 0.40 eV of that. In this small cell the hole is on the verge of spreading out, so these numbers are for the lowest-energy structure in which it stayed localised. The true polaron may be a little wider, with a slightly different energy, and its level's depth is less certain than usual.", "23% of its orbital is on one S, with 42% in all on two Se nearby. The S's 2 bonds to Hf, of 2.47 Å, lengthen by 0.02 Å, and its 4 bonds to Ba, of 3.36 Å, lengthen by 0.06 Å.", "These energies already include pydefect's correction for the cell's small size, mostly for the ions' polarisation beyond it. It lowers the hole's energy by 0.15 eV and deepens its level by 0.31 eV, but those parts depend on the supercell, and only the totals belong to the crystal. The correction uses a high-frequency permittivity of 6.4 to 6.8 by axis, and a static permittivity of 17 to 30 by axis.", "Hopping barrier: not settled, since at a hop's midpoint the carrier spreads too far for this cell to show whether it is still bound.", "The remaining notes are on the crystal's structure and ground state.", "At its size, the gap in r²SCAN+rVV10 is typically 20 to 40% too narrow, by our tests, and can be under half the real one."]}, "run_times": {"this_property": ["Our DFT code, r²SCAN single point, 2 runs (7 atoms): 9 s (75 k-points) and 11 s (243 k-points) on 4 vCPUs (AMD EPYC).", "Our DFT code, r²SCAN single point with band energies, 2 runs (7 atoms, 147 k-points): 10 s (bands at 7 k-points) and 16 s (bands at 65 k-points) on 4 vCPUs (AMD EPYC).", "Our DFT code, r²SCAN DFPT Γ-point phonons, permittivity and Born charges with their ground state (7 atoms, 147 k-points, further k-points of its own for the field's response): 24 s on 16 vCPUs (AMD EPYC).", "pydefect, finite-size charge corrections, 5 runs: 2 to 6 s each on 4 vCPUs (Intel Xeon), summing to 18 s."]}}